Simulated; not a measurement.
{"property": "energy of a planar fault", "host": "Ge", "host_structure": "diamond-cubic", "fault": "intrinsic stacking fault on (1 1 1)", "condition": "−2% of biaxial strain", "series": ["The intrinsic stacking fault on (1 1 1) in diamond-cubic Ge, by biaxial strain"], "definition": "The energy is the excess over the perfect crystal, for each unit of the fault's area. The strain lies in the fault's plane, and the crystal is free along the normal.", "method": "r²SCAN, with plane waves and PAW, in a periodic cell of 28 atoms with no vacuum, and one fault in its 46 Å. The stacking defines the structure, so none was searched for. The atoms and the cell relaxed along the normal, keeping the threefold symmetry. The plane waves faded out smoothly about a cutoff of 360 eV, with Gaussian smearing of 0.01 eV, and energies are taken to zero width. It was relaxed on 7×7×1 k-points, and its energy is on 12×12×1. The DFT code's search for lower electronic states ran on each final structure, and included magnetic ones. HSE06, PBEsol and LDA repeated it as single points on r²SCAN's structures, at 300, 300 and 300 eV. The structures were scaled by 1.000 for PBEsol and 0.991 for LDA, which brings the pure host to that functional's own volume. HSE06 took the coarser mesh, and its energies add r²SCAN's change from that to the finer one. TASK gave band edges alone. There is no spin–orbit coupling, and no vibration or temperature. Neighbours are listed out to 3.00 Å, or to 1.22 times the nearest one's distance if that is more.", "known_errors": "Against measured intrinsic, I2 and single Shockley faults in 20 semiconductors, the median error was 10% (6 mJ/m²) in r²SCAN, 11% in HSE06, 18% in PBEsol and 29% in LDA. r²SCAN missed by a factor of 1.7 to 4.6 in ZnO, where it was low, and in GaN, InN, BeO, ZnS and ZnSe, where it was high. Other stackings' energies weren't checked. Cells half as long again moved 14 faults' energies by 1.2 mJ/m² (0.5%) on average, and at most by 9 (2.5%). The effect of strain or of carriers hasn't been checked against measurements.", "fault_energy_mJ_per_m2": {"r2SCAN": 58.9, "HSE06": 51.8, "PBEsol": 53.0, "LDA": 53.5}, "agreement": "The methods agree on the sign. They span 7.1, or 13% of their mean size.", "band_edges": {"about": "These are one-electron levels of the repeated cell, with no exciton. Each shift is from the perfect crystal's edge, aligned by the atoms' potentials midway between faults, and a narrowing over the gap means that the bands overlap. r²SCAN looked for the edges at the crystal's valleys and along lines of the plane's zone, and the other functionals took its best k-points, which are in the cell's first two reciprocal vectors. A share is a level's within 4 Å of a fault's middle, where 21% of the atoms lie. A level that the fault binds weakly or repels depends on the faults' spacing. A shift away from the gap comes from the repetition, and a lone fault has none. Against 12 measured falls of an exciton's energy at stacking faults, HSE06's narrowing had a median error of 23% (0.03 eV). It was within 15% for six of seven faults in 4H-SiC and 78% too large for the (4,1) fault, and 31 to 52% too small in GaN, ZnO and GaAs. Other boundaries' levels weren't checked. Cells half as long again moved five narrowings by 0.02 eV (14%) on average, and more than doubled 3C-SiC's, which is polar.", "HSE06": {"perfect_gap_eV": 0.692, "narrowing_eV": 0.013, "last_filled_level": {"shift_eV": 0.043, "share_near_a_fault": 0.49, "k_in_the_plane": [0.0, 0.0]}, "first_empty_level": {"shift_eV": 0.03, "share_near_a_fault": 0.21, "k_in_the_plane": [0.5, 0.5]}}, "r2SCAN": {"perfect_gap_eV": 0.351, "narrowing_eV": 0.005, "last_filled_level": {"shift_eV": 0.042, "share_near_a_fault": 0.48, "k_in_the_plane": [0.0, 0.0]}, "first_empty_level": {"shift_eV": 0.036, "share_near_a_fault": 0.2, "k_in_the_plane": [0.5, 0.5]}}, "TASK": {"perfect_gap_eV": 0.741, "narrowing_eV": -0.003, "last_filled_level": {"shift_eV": 0.038, "share_near_a_fault": 0.44, "k_in_the_plane": [0.0, 0.0]}, "first_empty_level": {"shift_eV": 0.041, "share_near_a_fault": 0.18, "k_in_the_plane": [0.5, 0.5]}}, "agreement_on_the_narrowing": "A method is within 0.01 of zero, so the sign is unsure. They span 0.016, or 229% of their mean size."}, "at_the_fault_r2SCAN": {"energy_for_each_cell_of_the_plane_meV": 49.3, "area_of_that_cell_ang2": 13.4, "on_the_coarser_mesh_mJ_per_m2": 59.1, "expansion_along_the_normal_ang": 0.023, "layers_by_cubic_or_hexagonal_stacking": "cccccchhcccccc", "nearest_inequivalent_atoms": [{"element": "Ge", "height_ang": -3.74, "stacking": "cubic", "neighbours_ang": "3 Ge at 2.425, 1 Ge at 2.451", "bader_charge_e": 0.0}, {"element": "Ge", "height_ang": -2.89, "stacking": "hexagonal", "neighbours_ang": "3 Ge at 2.425, 1 Ge at 2.467", "bader_charge_e": 0.0}, {"element": "Ge", "height_ang": -0.43, "stacking": "hexagonal", "neighbours_ang": "3 Ge at 2.426, 1 Ge at 2.467", "bader_charge_e": 0.0}]}, "perfect_crystal_r2SCAN": {"space_group": "Fd-3m (227)", "unstrained_cell_to_which_the_indices_refer": {"a_ang": 5.677, "b_ang": 5.677, "c_ang": 5.677, "alpha": 90.0, "beta": 90.0, "gamma": 90.0}, "bulk_modulus_at_fixed_shape_and_sites_GPa": 72, "unstrained_gap_eV": 0.36, "stress_xx_yy_zz_GPa_tension_positive": [-3.9, -3.9, 0.0], "atoms": [{"element": "Ge", "neighbours_ang": "3 Ge at 2.424, 1 Ge at 2.453", "bader_charge_e": 0.0}]}, "structure_r2SCAN": {"space_group": "P-3m1 (164)", "cell_ang": [[3.934, 0.0, 0.0], [1.967, 3.407, 0.0], [0.0, 0.0, 46.229]], "atoms_ang": ["Ge 0.000 0.000 -0.012", "Ge 0.000 0.000 2.442", "Ge 3.934 2.271 3.288", "Ge 3.934 2.271 5.742", "Ge 1.967 1.136 6.588", "Ge 1.967 1.136 9.042", "Ge 0.000 0.000 9.888", "Ge 0.000 0.000 12.342", "Ge 3.934 2.271 13.188", "Ge 3.934 2.271 15.641", "Ge 1.967 1.136 16.487", "Ge 1.967 1.136 18.938", "Ge 0.000 0.000 19.787", "Ge 0.000 0.000 22.253", "Ge 1.967 1.136 23.105", "Ge 1.967 1.136 25.571", "Ge 0.000 0.000 26.420", "Ge 0.000 0.000 28.871", "Ge 3.934 2.271 29.717", "Ge 3.934 2.271 32.170", "Ge 1.967 1.136 33.017", "Ge 1.967 1.136 35.470", "Ge 0.000 0.000 36.317", "Ge 0.000 0.000 38.770", "Ge 3.934 2.271 39.617", "Ge 3.934 2.271 42.070", "Ge 1.967 1.136 42.917", "Ge 1.967 1.136 45.370"]}, "run_times": ["r²SCAN relaxation of the perfect crystal, in the DFT code (2 atoms): 8 s on 8 vCPUs (AMD EPYC).", "r²SCAN relaxation of a fault, with single points of it and of the perfect crystal, in the DFT code (28 atoms): 134 s on 16 vCPUs (AMD EPYC).", "HSE06 single points on r²SCAN's structures, in the DFT code (28 atoms): 22 s on one H200.", "PBEsol search for the perfect crystal's volume, in the DFT code (2 atoms): 3 s on 8 vCPUs (AMD EPYC).", "PBEsol single points on r²SCAN's structures, in the DFT code (28 atoms): 54 s on 16 vCPUs (AMD EPYC).", "LDA search for the perfect crystal's volume, in the DFT code (2 atoms): 4 s on 8 vCPUs (AMD EPYC).", "LDA single points on r²SCAN's structures, in the DFT code (28 atoms): 49 s on 16 vCPUs (AMD EPYC).", "TASK single points on r²SCAN's structures, in the DFT code (28 atoms): 125 s on 16 vCPUs (AMD EPYC)."]}